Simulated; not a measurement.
{"material": "amorphous SiO₂/largely crystalline HfO₂ with an oxide layer of 75% Gd and 25% Li", "family": "dipole layers between amorphous silica and largely crystalline hafnia", "design": {"dopant": "Gd", "codopant": "Li", "share": 25}, "added_cations_1e14_per_cm2": {"Gd": 5.44, "Li": 1.81}, "method": "Learned potentials made this structure. NEP89 quenched the two films, and PET-MAD relaxed them, and then, with every mass set to 25 u, melted the middle of the stack at 5000 K, held it at 3200 K for 4.5 ps, cooled it to 1400 K in 9 ps and then to 100 K, and relaxed it. r²SCAN in VASP at 420 eV (PAW, Γ point, dipole correction) then relaxed it for up to 12 steps, towards 0.12 eV/Å. Atoms tagged 0 stayed where the potentials put them, and those tagged 2 moved as one body. A threshold shift is the vacuum step of a blank, which is the same stack with a layer of HfO₂, less this stack's. The learned potential is poor for open 4f shells, so it melted Y in place of Gd, and only the DFT relaxation tells the two apart. There Gd is trivalent, with its 4f electrons held in the core, so their levels are left out of the gap. Our DFT code has no PAW file of Eu, Gd or Yb with 4f in the core, so VASP calculated these cells. The undoped ones are our DFT code's.", "check_against_measurements": "This method missed its check: for six elements, differences between mean shifts were 0.32 V off, where 0.25 was allowed and predicting no change gives 0.44. That supports a large change's direction, and not its size. The other quantities are unchecked. Measured with Gd alone, in other stacks: about −0.35 V from a cap of unknown dose, though +0.11 V without the gate's silicon overlayer (Caraveo-Frescas et al., Applied Physics Letters, 2012). No measured shift was compared for Li.", "limits": "There is no silicon channel, gate metal or fixed charge, and the layer was put at the interface by hand. The potentials have no explicit long-range electrostatics. PET-MAD's energies favour large dipoles more than r²SCAN's do, so it probably exaggerates differences between layers. The slab's free faces can set its gap. The melt's height is fixed by an assumed volume for each oxide, which the added thickness mostly repeats.", "note": "This is one small glass. Its step scatters from glass to glass by 0.6 to 1.2 V, depending on the layer, so only the mean of many is a prediction. A state's shares are of its weight inside VASP's PAW spheres, and another division would give other shares.", "zero_of_the_shifts": "The blank only adds HfO₂ to HfO₂, which should shift nothing, yet its vacuum step lies 0.26 ± 0.05 V from that of the stack with no layer, for an unknown cause. So the zero of these shifts is unsure by about that much, and those from the blank were mostly more negative than the measured ones.", "threshold_shift_of_all_cells_V": {"mean": -0.629, "standard_error": 0.085, "cells": 126, "mean_from_the_stack_with_no_layer": -0.366}, "r2SCAN": {"vacuum_step_hafnia_less_silica_eV": -0.041, "slab_gap_eV": 3.971, "highest_filled_state_shares": {"O": 0.93, "Si": 0.0, "Hf": 0.06, "Gd": 0.01, "Li": 0.0}, "lowest_empty_state_shares": {"O": 0.37, "Si": 0.13, "Hf": 0.07, "Gd": 0.41, "Li": 0.02}, "threshold_shift_V": -1.817, "largest_force_left_eV_per_angstrom": 0.244, "dopants": {"Gd": {"effective_coordination_number": 4.61, "oxygen_bond_angstrom": 2.221, "share_of_its_oxygens_on_Si": 0.25, "share_of_its_oxygens_on_Hf": 0.75}, "Li": {"effective_coordination_number": 3.18, "oxygen_bond_angstrom": 1.908, "share_of_its_oxygens_on_Si": 1.0, "share_of_its_oxygens_on_Hf": 0.0}}, "Si_O_Si_bridges": 45, "oxygens_on_one_Si": 6, "O_O_bonds": 0}, "structure_from_the_learned_potentials": {"cell_angstrom": [10.5, 10.5, 29.0], "elements": "O O Si O Si O O O O O Si Si O O O O O O O Si O O Si O O O O O Si O O O O Si O Si O Si O O Si O O O Si O O O Si O Si Si Si Si Si O O O O O O O O O Si Si Si Si O Si O Si Hf O O O Hf Hf O O O O O O Hf Hf O O O O O O O O O O O O O O O Hf Hf O O Hf Hf O O Hf Hf O O O Hf O O Hf Hf Hf O Hf O O O O O Hf O O Hf Hf O Hf O O O O Hf Hf O O Hf Hf Gd O O Gd O O Gd Gd Li O O Gd O O O Li Gd O", "tags": "000100110111100000111011001101010000010101100100101111111100111110000000112212212121222121111221222222112111122221221122112121122211211112121112111111111111111111", "positions_angstrom": [[3.497, 2.172, 6.32], [4.709, 10.22, 8.647], [0.591, 2.062, 8.682], [7.498, 2.607, 9.265], [2.102, 1.363, 6.33], [1.678, 7.81, 5.222], [0.869, 1.536, 10.207], [4.373, 6.128, 10.658], [9.574, 1.588, 8.338], [8.666, 0.61, 10.556], [7.026, 4.035, 9.765], [9.816, 4.886, 11.323], [5.781, 3.997, 10.782], [1.025, 2.388, 5.665], [9.637, 4.157, 6.413], [4.038, 8.484, 5.874], [7.383, 0.137, 8.289], [5.687, 0.768, 6.48], [4.337, 8.646, 10.888], [4.906, 5.009, 11.71], [10.345, 6.04, 10.304], [10.448, 8.305, 8.955], [4.637, 1.038, 9.661], [8.269, 4.607, 10.713], [1.365, 6.654, 7.603], [8.922, 6.267, 8.034], [8.331, 7.66, 10.405], [2.302, 7.774, 9.869], [2.509, 8.99, 5.98], [9.054, 9.437, 12.35], [2.26, 10.498, 5.455], [3.338, 1.082, 10.495], [4.19, 7.248, 8.251], [8.236, 1.189, 9.157], [9.948, 6.637, 5.688], [6.011, 10.142, 7.622], [7.526, 5.428, 5.993], [3.903, 7.448, 9.881], [5.747, 3.474, 6.395], [4.848, 10.4, 12.906], [4.978, 2.168, 6.935], [8.011, 7.146, 13.098], [0.346, 3.656, 11.245], [4.911, 2.234, 8.578], [9.001, 5.64, 6.542], [6.556, 8.831, 11.96], [5.216, 6.1, 6.355], [1.629, 1.094, 7.879], [0.788, 2.179, 11.716], [0.963, 3.523, 8.042], [4.988, 8.866, 12.357], [9.458, 7.056, 9.382], [5.826, 1.065, 12.289], [3.513, 2.954, 13.129], [8.042, 8.238, 11.925], [5.857, 5.433, 12.941], [3.539, 4.334, 12.292], [2.116, 2.141, 12.679], [6.573, 4.87, 8.448], [2.074, 9.091, 7.533], [7.732, 1.797, 16.468], [5.925, 0.98, 10.687], [10.113, 1.398, 12.552], [5.067, 2.361, 12.899], [8.798, 0.518, 12.145], [6.244, 4.941, 6.841], [4.938, 7.596, 6.883], [1.471, 7.997, 8.528], [6.199, 8.6, 7.155], [1.042, 6.544, 6.004], [1.518, 5.007, 5.72], [0.704, 3.779, 6.44], [9.815, 8.946, 19.629], [4.568, 2.61, 20.065], [6.318, 6.492, 21.962], [9.818, 3.969, 21.773], [6.211, 3.858, 19.596], [8.068, 5.377, 22.255], [8.063, 9.256, 23.708], [8.182, 10.347, 20.09], [6.318, 3.968, 21.771], [7.992, 5.17, 20.131], [2.817, 6.492, 21.964], [9.792, 10.258, 17.992], [4.567, 5.378, 22.254], [1.066, 0.13, 22.24], [8.071, 6.817, 23.775], [7.849, 2.676, 19.534], [9.817, 1.249, 21.954], [3.029, 5.167, 18.094], [8.115, 7.833, 19.703], [9.627, 5.173, 18.076], [4.605, 5.215, 20.089], [4.565, 9.257, 23.712], [4.568, 6.816, 23.778], [0.962, 6.852, 15.846], [6.315, 9.22, 21.759], [4.566, 4.003, 23.724], [9.818, 6.495, 21.953], [4.565, 1.561, 23.769], [9.818, 9.223, 21.757], [6.318, 7.967, 23.345], [4.675, 6.494, 18.178], [4.525, 10.345, 20.116], [2.817, 9.218, 21.758], [8.016, 6.529, 18.063], [9.588, 3.965, 19.653], [10.107, 2.317, 18.646], [5.531, 2.88, 17.858], [1.066, 5.377, 22.253], [9.818, 7.965, 23.34], [1.068, 4.004, 23.725], [1.067, 1.561, 23.771], [9.527, 8.776, 14.991], [2.817, 7.966, 23.345], [2.816, 1.244, 21.953], [7.961, 6.306, 15.931], [4.472, 1.19, 18.511], [9.817, 2.711, 23.352], [6.317, 2.71, 23.351], [2.564, 2.382, 18.443], [1.086, 1.035, 18.35], [8.066, 4.003, 23.727], [1.053, 4.773, 20.014], [2.816, 3.968, 21.769], [4.605, 7.864, 19.732], [6.36, 7.859, 17.882], [4.566, 0.128, 22.239], [1.062, 6.816, 23.775], [6.317, 1.244, 21.956], [8.201, 1.162, 18.24], [2.992, 3.93, 19.658], [8.067, 1.561, 23.773], [2.872, 8.924, 19.584], [1.009, 10.435, 20.085], [6.386, 5.291, 18.135], [1.12, 7.852, 19.759], [1.066, 9.256, 23.711], [0.269, 9.142, 16.301], [8.067, 0.131, 22.239], [6.348, 0.212, 18.362], [2.947, 7.737, 17.699], [6.376, 9.072, 19.575], [2.817, 2.71, 23.349], [9.626, 6.631, 14.634], [4.758, 6.37, 16.072], [4.539, 7.935, 13.592], [2.992, 7.437, 15.436], [2.026, 9.282, 15.135], [3.474, 2.92, 14.72], [2.709, 0.821, 15.273], [5.83, 2.491, 15.841], [2.152, 0.132, 9.612], [2.823, 10.341, 18.155], [9.628, 5.208, 12.868], [1.089, 6.308, 18.149], [4.516, 0.934, 16.373], [7.39, 1.053, 12.828], [9.883, 7.816, 17.773], [7.673, 5.353, 12.462], [6.246, 6.805, 14.638], [0.889, 0.736, 16.368]]}, "structure_after_r2SCAN": {"cell_angstrom": [10.5, 10.5, 29.0], "elements": "O O Si O Si O O O O O Si Si O O O O O O O Si O O Si O O O O O Si O O O O Si O Si O Si O O Si O O O Si O O O Si O Si Si Si Si Si O O O O O O O O O Si Si Si Si O Si O Si Hf O O O Hf Hf O O O O O O Hf Hf O O O O O O O O O O O O O O O Hf Hf O O Hf Hf O O Hf Hf O O O Hf O O Hf Hf Hf O Hf O O O O O Hf O O Hf Hf O Hf O O O O Hf Hf O O Hf Hf Gd O O Gd O O Gd Gd Li O O Gd O O O Li Gd O", "tags": "000100110111100000111011001101010000010101100100101111111100111110000000112212212121222121111221222222112111122221221122112121122211211112121112111111111111111111", "positions_angstrom": [[3.497, 2.172, 6.32], [4.709, 10.22, 8.647], [0.591, 2.062, 8.682], [7.475, 2.594, 9.258], [2.102, 1.363, 6.33], [1.678, 7.81, 5.222], [0.861, 1.445, 10.178], [4.316, 6.114, 10.64], [9.574, 1.588, 8.338], [8.652, 0.596, 10.549], [6.983, 4.015, 9.756], [9.765, 4.808, 11.252], [5.752, 4.004, 10.79], [1.025, 2.388, 5.665], [9.637, 4.157, 6.413], [4.038, 8.484, 5.874], [7.383, 0.137, 8.289], [5.687, 0.768, 6.48], [4.451, 8.652, 10.792], [4.877, 5.035, 11.721], [10.277, 6.074, 10.359], [10.448, 8.305, 8.955], [4.634, 1.036, 9.654], [8.23, 4.609, 10.642], [1.365, 6.654, 7.603], [8.922, 6.267, 8.034], [8.263, 7.738, 10.322], [2.314, 7.805, 9.866], [2.509, 8.99, 5.98], [9.044, 9.411, 12.327], [2.26, 10.498, 5.455], [3.343, 1.084, 10.499], [4.19, 7.248, 8.251], [8.236, 1.189, 9.157], [9.948, 6.637, 5.688], [6.011, 10.142, 7.622], [7.526, 5.428, 5.993], [3.908, 7.443, 9.866], [5.747, 3.474, 6.395], [4.82, 10.396, 12.836], [4.978, 2.168, 6.935], [8.127, 6.941, 12.907], [0.306, 3.594, 11.014], [4.911, 2.234, 8.578], [9.001, 5.64, 6.542], [6.57, 8.743, 12.14], [5.216, 6.1, 6.355], [1.629, 1.094, 7.879], [0.732, 2.158, 11.646], [0.963, 3.523, 8.042], [4.967, 8.852, 12.317], [9.425, 7.082, 9.383], [5.803, 1.065, 12.256], [3.449, 2.938, 13.082], [8.06, 8.173, 11.91], [5.801, 5.513, 12.933], [3.503, 4.32, 12.252], [2.057, 2.137, 12.594], [6.573, 4.87, 8.448], [2.074, 9.091, 7.533], [7.622, 1.543, 16.187], [5.93, 0.974, 10.659], [10.072, 1.403, 12.522], [5.024, 2.353, 12.865], [8.771, 0.49, 12.139], [6.244, 4.941, 6.841], [4.938, 7.596, 6.883], [1.471, 7.997, 8.528], [6.199, 8.6, 7.155], [1.042, 6.544, 6.004], [1.518, 5.007, 5.72], [0.704, 3.779, 6.44], [9.632, 8.699, 19.324], [4.388, 2.348, 19.744], [6.143, 6.227, 21.618], [9.643, 3.704, 21.428], [6.028, 3.595, 19.302], [7.893, 5.111, 21.91], [7.889, 8.99, 23.364], [8.01, 10.1, 19.758], [6.143, 3.702, 21.427], [7.847, 4.929, 19.786], [2.643, 6.226, 21.62], [9.622, 10.004, 17.696], [4.392, 5.112, 21.91], [0.891, -0.136, 21.896], [7.896, 6.552, 23.43], [7.68, 2.448, 19.213], [9.642, 0.983, 21.61], [2.892, 4.914, 17.778], [7.913, 7.592, 19.444], [9.472, 4.891, 17.756], [4.42, 4.95, 19.774], [4.39, 8.991, 23.368], [4.393, 6.551, 23.434], [0.801, 6.727, 15.657], [6.14, 8.954, 21.415], [4.391, 3.738, 23.38], [9.643, 6.229, 21.608], [4.39, 1.296, 23.425], [9.643, 8.957, 21.413], [6.143, 7.701, 23.001], [4.503, 6.234, 17.888], [4.341, 10.095, 19.77], [2.643, 8.952, 21.414], [7.857, 6.222, 17.89], [9.429, 3.686, 19.33], [9.935, 2.045, 18.357], [5.376, 2.639, 17.586], [0.891, 5.112, 21.909], [9.643, 7.699, 22.996], [0.893, 3.738, 23.381], [0.892, 1.295, 23.427], [9.146, 8.447, 14.886], [2.643, 7.7, 23.001], [2.642, 0.978, 21.609], [7.755, 5.883, 15.774], [4.306, 0.944, 18.181], [9.642, 2.445, 23.008], [6.142, 2.444, 23.007], [2.388, 2.132, 18.116], [0.914, 0.79, 18.036], [7.891, 3.737, 23.383], [0.89, 4.495, 19.69], [2.641, 3.702, 21.425], [4.472, 7.628, 19.399], [6.251, 7.624, 17.503], [4.391, -0.138, 21.895], [0.888, 6.55, 23.431], [6.142, 0.979, 21.612], [8.04, 0.913, 17.958], [2.827, 3.661, 19.334], [7.892, 1.295, 23.429], [2.722, 8.699, 19.257], [0.841, 10.188, 19.756], [6.189, 5.052, 17.886], [0.958, 7.646, 19.449], [0.891, 8.99, 23.367], [0.022, 8.912, 16.025], [7.892, -0.135, 21.895], [6.179, -0.034, 18.051], [2.814, 7.516, 17.435], [6.207, 8.824, 19.244], [2.642, 2.444, 23.005], [9.491, 6.221, 14.594], [4.636, 6.205, 15.816], [4.371, 7.943, 13.483], [2.832, 7.275, 15.16], [1.742, 9.1, 14.803], [3.351, 2.862, 14.657], [2.52, 0.637, 15.018], [5.733, 2.34, 15.558], [2.151, 0.114, 9.614], [2.647, 10.108, 17.802], [9.597, 4.864, 12.823], [0.932, 6.068, 17.895], [4.395, 0.724, 16.067], [7.359, 1.042, 12.802], [9.651, 7.551, 17.522], [7.585, 5.188, 12.473], [6.235, 7.016, 14.714], [0.659, 0.529, 16.07]]}, "run_times": ["melt and quench of 2 cells with the learned potential PET-MAD, 64 runs (162 atoms): 2,185 to 7,418 s each on 4 vCPUs (AMD EPYC, Intel Xeon).", "r²SCAN relaxation in VASP, 126 runs (162 atoms): 1,263 to 5,955 s each on 16 vCPUs (AMD EPYC, Intel Xeon).", "HSE06 single point in VASP, 4 runs (162 atoms): 1,555 to 2,656 s each on 16 vCPUs (AMD EPYC)."]}